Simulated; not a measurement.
{"formula": "SrRhGa2", "space_group": "R-3m", "property": "optical response and colour of a metal", "method": {"name": "r²SCAN", "program": "dft", "known_error": "In our tests on 21 metals, its reflectance near 633 nm missed the measured one by 4 percentage points in the median, but by 19 to 28 in copper, TiN and AuAl₂, and in an earlier test by 38 in VN."}, "notes": ["The spectrum is that of independent particles, without local fields or spin–orbit coupling. The free electrons' damping isn't calculated, but taken as 0.1 eV. The transitions between bands are smeared by 0.1 eV, and their lifetimes, which would smooth peaks and dips, are left out.", "A reflectance is a flat surface's at normal incidence, and the colour is that of its mirror reflection in daylight. They and ε are means over polarisations. The film is free-standing and has that mean ε, and the sunlight is AM1.5G. The sphere is far smaller than the wavelength, and a value for a range is a mean over photon energy.", "The lowest plasmon is taken as the first energy at which ε₁ rises through zero with an ε₂ under 2, or under 5 if that zero is sharp. The strongest peak of energy loss can lie far higher. Over 8 eV ε₁ often grazes zero, so the plasmon can be many eV wide, and another zero could have counted. Its energy hasn't been tested against measurement."], "caution": "The crystal's structure or ground state is in some doubt; see the notes after the results.", "structure": {"cell": {"a": 4.273, "c": 16.661}, "sites": [["Sr", "3a", 0, 0, 0], ["Rh", "3b", 0, 0, 0.5], ["Ga", "6c", 0, 0, 0.2006]], "relaxed_in": "r²SCAN", "starting_structure": "a calculated one from the Alexandria database"}, "values": {"unscreened_plasma_energy_of_free_electrons_eV": 4.94, "least_unscreened_plasma_energy_over_polarisations_eV": 1.63, "polarisation_of_plasmon_and_onset": "across c", "lowest_plasmon_eV": 12.84, "interband_onset_eV": null, "reflectance_percent": {"450 nm": 50, "550 nm": 50, "633 nm": 57, "650 nm": 57}, "permittivity_at_633_nm": {"ε1": -3.7, "ε2": 8.1}, "interband_ε2": {"0.5 eV": 20, "0.75 eV": 36, "1 eV": 39, "1.25 eV": 17, "1.5 eV": 9.8, "2 eV": 7.7, "3 eV": 4.1, "5 eV": 5.7}, "plasmonic_quality_−ε1/ε2_at_633_nm": 0.45, "colour_CIELAB": {"L*": 77, "a*": 3, "b*": 2, "C*": 3}, "sunlight_absorbed_by_an_opaque_piece_percent": 42, "daylight_through_a_10_nm_film_percent": 42, "width_of_hyperbolic_range_eV": 0.6, "absorption_of_a_small_sphere_in_water_um2_per_um3": {"400 to 700 nm": 26, "700 to 1350 nm": 4.8}, "mean_interband_ε2_from_800_to_2500_nm": 27}, "ground_state": {"method": "r²SCAN", "program": "dft", "energy_above_hull_meV_per_atom": 67, "magnetic_order": "none"}, "notes_on_the_results": {"notes": ["The free electrons' plasma energy is 4.94 eV (5.9 across c and 1.6 along c). The plasmon is given for light polarised across c, where the crystal conducts best. That polarisation's ε₁ first rises through zero at 3.90 eV, but with an ε₂ of 4.3 that is too damped to count as a plasmon. With such a loss a zero counts only if its width is under a fifth of its energy, and this one's width is 3.33 eV. The lowest zero that is sharp, or has little loss, is the plasmon at 12.84 eV.", "Up to 8 eV, the mean ε₂ of the transitions between bands has local peaks of 43 at 0.9 eV, 10 at 2.3 eV and 6.3 at 6.5 eV. For light polarised across c, the ε₂ of the transitions between bands is already over 1 at 0.3 eV, the lowest energy that is looked at, so no onset is given. A clear window, in which it stays under 1 just above the plasmon, is looked for only where the plasmon lies under 5 eV.", "At 633 nm, by axis, ε is −10 + 9.0i across c and 9.7 + 6.3i along c. Depending on the polarisation, it reflects 70% across c and 32% along c, a contrast of 38 points.", "Between 0.5 and 5 eV, a small sphere of it in water absorbs with its most prominent peak at 3.15 eV, where its cross-section for each volume is 64 μm² per μm³ and ε is −3.0 + 3.8i for the polarisation that absorbs most. The sphere's plasmon needs ε₁ near −3.5 and a small ε₂.", "From 1.44 eV to 2.04 eV the crystal is hyperbolic: ε₁ is negative for one polarisation and positive for another, and in both larger in size than ε₂. The loss matters least at 1.62 eV, where ε is −16 + 11i across c and 6.9 + 5.0i along c. Its lower end is set by the positive ε₁, and just beyond it ε is 5.5 + 5.6i along c. Its upper end is set by the negative ε₁, and just beyond it ε is −8.2 + 8.3i across c.", "The remaining notes are on the crystal's structure and ground state.", "Another structure of this formula, one built by analogy with a form of SrRhIn₂, in space group Cmcm, lies 11 meV per atom below the crystal."]}, "run_times": {"this_property": ["r²SCAN single point with independent-particle optics (4 atoms, 700 k-points, 175-point k-mesh for the optics, 64 bands, k·p interpolation between the k-points): 27 s on 4 vCPUs (Intel Xeon)."]}}